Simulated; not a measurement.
{"formula": "Mg4NiPd2", "space_group": "R-3m", "property": "orbital make-up of the electronic states", "method": {"name": "r²SCAN, with Löwdin's projections of the states", "program": "our DFT code", "known_error": "In our tests on 61 crystals, our DFT code and VASP agreed within 0.05 eV on a centre and 1 point on a share nine times in ten, but another choice of orbitals often changes a share by 10 to 60% of itself, and typically moves a centre by 0.1 eV, or by 0.3 for an early metal's d and 0.7 for a metal's p."}, "notes": ["Our DFT code projects the states on free atoms' orbitals, made orthogonal by Löwdin's method, and our own script averages over energy, so counts and shares are approximate.", "A shell's centre is the mean energy of the middle 80% of its filled states, over all its element's atoms, and its marks are the means around their 10% and 90% points. Its count includes its share of the bonds, so a formally empty shell has one too.", "Energies are from the Fermi level, and states are counted down to −12 eV. A shell may have gaps between its marks, so its centre is a mean and needn't be a level. Weight in a distant band can pull a mark far out, and the centre too.", "Densities of states are of both spins, and are converged to about 5%, except beside narrow peaks and in dips. Those at the Fermi level are averaged over about 0.1 eV, so beside a steep edge they take in its tail."], "caution": "Some of these results are doubtful; see the notes after them.", "values": {"filled_shells": {"Ni 3d": {"electrons_per_atom": 9.1, "centre_eV": -1.22, "lower_mark_eV": -2.4, "upper_mark_eV": -0.8}, "Pd 4d": {"electrons_per_atom": 9.7, "centre_eV": -3.32, "lower_mark_eV": -4.1, "upper_mark_eV": -2.3}}, "states_at_the_fermi_level_per_eV_per_atom": 0.43, "mean_states_per_eV_per_atom_in_ranges_from_the_fermi_level": {"−1.5 to 0 eV": 1.02, "−0.3 to 0 eV": 0.43, "0 to 0.3 eV": 0.44, "0 to 1.5 eV": 0.33}, "shares_at_the_fermi_level_percent": {"Ni 3d": 20, "Pd 4d": 8, "the rest": 72}, "states_at_the_fermi_level_per_eV_per_atom_of_its_element": {"Ni 3d": 0.6, "Pd 4d": 0.12}}, "structure": {"cell": {"a": 4.425, "c": 21.197}, "sites": [["Mg", "6c", 0, 0, 0.1269], ["Mg", "6c", 0, 0, 0.3795], ["Ni", "3a", 0, 0, 0], ["Pd", "6c", 0, 0, 0.2559]], "relaxed_in": "r²SCAN", "starting_structure": "a calculated one from the Alexandria database"}, "ground_state": {"method": "r²SCAN", "program": "our DFT code", "energy_above_hull_meV_per_atom": 83, "magnetic_order": "none"}, "notes_on_the_results": {"notes": ["Within 1.5 eV of the Fermi level the density of states, per eV and atom and averaged over about 0.1 eV, is highest (2.25) at −1.20 eV. It stays above half of that from −1.43 to −0.88 eV. Within 1.5 eV of the Fermi level it is lowest (0.23) at the upper end of that range.", "The rest of the states lies in shells that aren't named, such as most elements' outer s, or in no orbital, as between the atoms. At the Fermi level it is so large that the named shells are a poor description. Most metals' empty p shells aren't projected on, so their neighbours' counts and shares take in part of that weight."]}, "run_times": {"this_property": ["Our DFT code, r²SCAN single point with density of states (7 atoms, 10×10×10 k-mesh, 17×17×17 k-mesh for the density of states): 20 s on 16 vCPUs (AMD EPYC)."]}}